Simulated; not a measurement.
{"formula": "Al3RhS6", "space_group": "R-3", "property": "elastic stiffness", "method": {"name": "r²SCAN, from the stresses under strains of about 1% with the atoms relaxed, at 0 K", "program": "dft", "known_error": "In our tests of r²SCAN on semiconductors and insulators without moments, the bulk modulus was typically 6% from the measured one (167 crystals), and the shear modulus 4%, mostly too high (57)."}, "notes": ["The constants are the independent ones, in Voigt's notation, with x along a and y in the plane of a and b.", "The first three moduli are a polycrystal's, as Hill's means of Reuss's and Voigt's bounds, and they give the sound speeds and the Debye temperature. The hydrostatic bulk modulus is a single crystal's, in the limit of zero pressure. The minimum conductivity is Cahill's estimate of what vibrations alone would carry in the same solid fully disordered, at high temperature, and isn't the crystal's.", "An elastically stable crystal can still have unstable vibrations.", "The remaining notes are on the crystal's structure and ground state.", "The gap in r²SCAN is typically 20 to 30% too narrow, by our tests."], "structure": {"cell": {"a": 6.007, "c": 16.823}, "sites": [["Al", "3a", 0, 0, 0], ["Al", "6c", 0, 0, 0.3194], ["Rh", "3b", 0, 0, 0.5], ["S", "18f", 0.0122, 0.3204, 0.5883]], "relaxed_in": "r²SCAN", "starting_structure": "a calculated one from the Alexandria database"}, "values": {"bulk_modulus_GPa": 87.5, "shear_modulus_GPa": 54.5, "young_modulus_GPa": 135, "poisson_ratio": 0.24, "elastically_stable": true, "elastic_constants_GPa": {"C11": 178, "C12": 50.3, "C13": 50.7, "C33": 134, "C44": 51.2, "C14": -0.1, "C15": 12.1}, "density_g_per_cm3": 3.57, "hydrostatic_bulk_modulus_GPa": 86.8, "bulk_modulus_bounds_GPa": [86.8, 88.3], "shear_modulus_bounds_GPa": [53.0, 55.9], "universal_anisotropy_index": 0.29, "bulk_over_shear_modulus": 1.61, "young_moduli_along_x_y_z_GPa": [149, 149, 112], "linear_compressibilities_along_x_y_z_per_TPa": [3.27, 3.27, 4.99], "longitudinal_sound_speed_km_per_s": 6.7, "transverse_sound_speed_km_per_s": 3.91, "mean_sound_speed_km_per_s": 4.34, "debye_temperature_K": 497, "minimum_lattice_thermal_conductivity_W_per_m_K": 1.2}, "ground_state": {"method": "r²SCAN", "program": "dft", "energy_above_hull_meV_per_atom": 81, "magnetic_order": "none"}, "run_times": {"this_property": ["r²SCAN relaxation in a fixed cell for the elastic constants, 4 runs (10 atoms, 100 k-points, 4 steps): 10 to 12 s each on 16 vCPUs (AMD EPYC), summing to 44 s.", "r²SCAN relaxation in a fixed cell for the elastic constants (10 atoms, 100 k-points, 2 steps): 9 s on 4 vCPUs (AMD EPYC).", "Together these used 12 vCPU-minutes."]}}